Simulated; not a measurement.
{"formula": "Cu2ZnGeS4", "space_group": "I-4", "property": "lattice thermal conductivity", "of": {"temperature_K": 600}, "method": {"name": "the phonons' Boltzmann equation with three-phonon, four-phonon and isotope scattering, and wave-like tunnelling between branches, on forces from r²SCAN", "program": "The DFT code, phono3py 4.13 and FourPhonon 1.3, with our own scripts for the force constants", "known_error": "In our test of r²SCAN near 300 K on 7 crystals with such strongly damped phonons, it was typically a factor of 1.4 from the measured value, and mostly too low."}, "notes": ["The crystal is taken as perfectly ordered, and any mixing of its elements on one kind of site, as in a solid solution, would usually lower the conductivity, and greatly if their masses differ widely.", "The conductivity is a mean over directions, for the perfect lattice as it is at 0 K, whether or not that survives to this temperature.", "The force constants were fitted to the forces in 178 randomly displaced supercells, with Born charges found by perturbation theory with r²SCAN.", "The strongest bonds set the cubic forces' share, which says little of a loosely held atom.", "The carriers' medians are weighted by the heat that each mode carries, and that of the free path needn't be the product of the other two. These medians follow whichever modes still carry the heat, so more scattering can raise them.", "Branches are counted from the lowest at each wavevector.", "The phonons' mesh has 1,210 wavevectors, and a listed mode's share of the heat is that of all its equivalent wavevectors together. The modes nearest Γ also stand for the longer waves that the mesh misses, so their shares, and those of the lowest frequencies, depend on the mesh. The four-phonon rates are sampled at random, so the lifetime and share of a mode that is scattered mostly that way can be far off.", "Tunnelling between branches is in the conductivity, and is left out of the shares of the heat and of the medians. Tunnelling isn't calculated again for any figure in grains, with one isotope or without four-phonon scattering.", "The grains' walls are taken to scatter every phonon.", "Wavevectors q are in the reciprocal axes of the conventional cell.", "The remaining notes are on the crystal's structure and ground state.", "r²SCAN puts Cu's and Ag's filled d levels too high, so such a compound's gap is typically 0.6 to 1.1 eV too narrow, and can close."], "caution": "Some of these results are doubtful; see the notes after them.", "values": {"conductivity_W_per_m_K": 3.7, "conductivity_by_axis_W_per_m_K": {"a": 3.7, "b": 3.7, "c": 3.6}, "isotopically_pure_conductivity_W_per_m_K": 3.7, "conductivity_in_100_nm_grains_W_per_m_K": 2.2, "lattice_thermal_diffusivity_mm2_per_s": 1.7, "isochoric_heat_capacity_MJ_per_m3_K": 2.18, "heat_carriers": {"median_free_path_nm": 68, "median_speed_km_per_s": 2.8, "median_lifetime_ps": 22, "percent_of_heat_capacity_that_carries_half_the_heat": 0.43}, "frequency_below_which_heat_is_carried_cm-1": {"50%": 40, "90%": 70}, "percent_of_heat_by_frequency_cm-1": {"0 to 20": 13, "20 to 40": 37, "40 to 60": 31, "60 to 80": 12, "80 to 100": 2, "100 to 120": 2, "over 120": 4}, "percent_of_heat_by_branch": {"1": 39, "2": 33, "3": 21, "4": 0, "5": 1, "6": 1, "7 to 24": 5}, "modes_that_carry_the_most_heat": [{"branch": 3, "at": "q = (1/11, 0, 0)", "equivalent_wavevectors": 4, "frequency_cm-1": 29, "speed_km_per_s": 5.0, "lifetime_ps": 53, "percent_of_heat": 6.2}, {"branch": 2, "at": "q = (1/11, 0, 0)", "equivalent_wavevectors": 4, "frequency_cm-1": 19, "speed_km_per_s": 3.2, "lifetime_ps": 96, "percent_of_heat": 4.7}, {"branch": 3, "at": "q = (1/11, 0, 1/5)", "equivalent_wavevectors": 8, "frequency_cm-1": 47, "speed_km_per_s": 5.2, "lifetime_ps": 18, "percent_of_heat": 4.1}, {"branch": 1, "at": "q = (1/11, 0, 1/5)", "equivalent_wavevectors": 8, "frequency_cm-1": 19, "speed_km_per_s": 2.2, "lifetime_ps": 76, "percent_of_heat": 3.3}, {"branch": 2, "at": "q = (1/11, 0, 1/5)", "equivalent_wavevectors": 8, "frequency_cm-1": 29, "speed_km_per_s": 3.2, "lifetime_ps": 35, "percent_of_heat": 3.2}, {"branch": 3, "at": "q = (0, 0, 1/5)", "equivalent_wavevectors": 2, "frequency_cm-1": 32, "speed_km_per_s": 5.0, "lifetime_ps": 43, "percent_of_heat": 3.0}, {"branch": 1, "at": "q = (1/11, 0, 0)", "equivalent_wavevectors": 4, "frequency_cm-1": 19, "speed_km_per_s": 3.2, "lifetime_ps": 60, "percent_of_heat": 2.9}, {"branch": 3, "at": "q = (1/11, 1/11, 0)", "equivalent_wavevectors": 4, "frequency_cm-1": 44, "speed_km_per_s": 5.2, "lifetime_ps": 20, "percent_of_heat": 2.3}], "heat_capacity_weighted_anharmonic_linewidth_percent_of_frequency": 6.6, "cubic_forces_at_classical_thermal_displacements_percent_of_harmonic": 29, "four_phonon_percent_of_heat_carrying_phonons_scattering": 22, "tunnelling_percent_of_conductivity": 6}, "structure": {"cell": {"a": 5.308, "c": 10.526}, "sites": [["Cu", "2a", 0, 0, 0], ["Cu", "2c", 0, 0.5, 0.25], ["Zn", "2b", 0, 0, 0.5], ["Ge", "2d", 0, 0.5, 0.75], ["S", "8g", 0.2423, 0.2501, 0.8729]], "relaxed_in": "r²SCAN", "starting_structure": "a calculated one from the Materials Cloud three-dimensional crystals database, as copied in the data set Massive Atomic Diversity"}, "ground_state": {"method": "r²SCAN", "program": "dft", "energy_above_hull_meV_per_atom": 0, "magnetic_order": "none"}, "notes_on_the_results": {"notes": ["The conductivity would be 28% higher without four-phonon scattering, and unchanged in the relaxation-time approximation.", "Our own correction for the longest sound waves, which phono3py's mesh samples poorly, gives 16% of the conductivity.", "At 600 K its phonons are strongly damped. Heat then also shifts their frequencies, which is left out, and can change the value by a third or more.", "A separate calculation of its harmonic spectrum, by frozen waves, found no imaginary mode at its own wavevectors."]}, "run_times": {"this_property": ["Drawing of randomly displaced supercells: 1 s on 4 vCPUs (AMD EPYC).", "r²SCAN single point, 52 runs: from 8 s (40 atoms, 12 k-points) to 18 s (40 atoms, 24 k-points) on 16 vCPUs (AMD EPYC), summing to 11 min.", "r²SCAN single point, 130 runs: from 11 s (24 atoms, 12 k-points) to 30 s (40 atoms, 9 k-points) on 4 vCPUs (AMD EPYC), summing to 47 min.", "r²SCAN DFPT permittivity and Born charges with their ground state (8 atoms, 144 k-points, 9×9×9 k-mesh for the density and further k-points of its own for the field's response): 36 s on 16 vCPUs (AMD EPYC).", "phono3py and FourPhonon, phonon Boltzmann transport with three-phonon scattering and randomly sampled four-phonon processes, after a fit of force constants to given forces (8 atoms, 1,210 three-phonon q-points): 2.9 min on 16 vCPUs (AMD EPYC).", "Together these used 6.9 vCPU-hours."]}}